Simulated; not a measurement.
{"formula": "Ba2Ag2NiO2Se2", "space_group": "I4/mmm", "property": "magnetic ordering temperature, exchange couplings and magnons", "method": {"name": "r²SCAN fit to collinear orders' energies, with a classical Monte Carlo", "program": "The DFT code and UppASD 6.0.2", "known_error": "On insulators in our tests, it came within a quarter of the measured ordering temperature for 8 of 17, and was mostly too high."}, "notes": ["The couplings are from the energies of collinear orders, with the relaxed crystal held. 14 runs were made, in cells of up to 36 atoms. The k-meshes have 32 to 75 points.", "The Curie–Weiss temperature is much rougher than an ordering temperature, and can have the wrong sign where couplings compete.", "A coupling's neighbours are the number of such pairs that an atom of its first site has, on average.", "With the same couplings, quantum spins S would have mean-field and Curie–Weiss temperatures (S + 1)/S times as large as these classical ones.", "For Cr, Mn, Fe and Ni, r²SCAN's couplings are about 1.2 to 2.2 times too strong (judging by Alaei et al., arXiv:2504.15764). Classical spins order too low, which partly hides that in the temperature.", "The remaining notes are on the crystal's structure and ground state.", "r²SCAN can choose the wrong magnetic order, or give one to a crystal that really has none."], "caution": "Some of these results are doubtful; see the notes after them.", "structure": {"cell": {"a": 4.218, "c": 20.013}, "sites": [["Ag", "4d", 0, 0.5, 0.25], ["Ba", "4e", 0, 0, 0.4143], ["Ni", "2a", 0, 0, 0], ["O", "4c", 0, 0.5, 0], ["Se", "4e", 0, 0, 0.161]], "relaxed_in": "r²SCAN", "starting_structure": "a calculated one from the Open Quantum Materials Database"}, "values": {"neel_temperature_K": 146, "mean_field_temperature_K": 397, "curie_weiss_temperature_K": -425, "model_keeps_the_order": true, "magnon_bandwidth_meV": 119, "fastest_magnon_speed_km_per_s": 47, "mean_spins_with_what_they_induce_μB": {"Ni": 1.8}, "chief_couplings": [{"pair": "Ni–Ni", "distance_Å": 4.22, "neighbours": 4, "spins": "opposed", "J_meV": -27.3}, {"pair": "Ni–Ni", "distance_Å": 8.44, "neighbours": 4, "spins": "parallel", "J_meV": -1.6}, {"pair": "Ni–Ni", "distance_Å": 10.44, "neighbours": 8, "spins": "half opposed", "J_meV": 0.7}]}, "ground_state": {"method": "r²SCAN", "program": "dft", "energy_above_hull_meV_per_atom": 62, "magnetic_order": "antiferromagnetic"}, "notes_on_the_results": {"notes": ["They are fitted to E = −Σ J e·e over pairs of unit vectors, so a positive J favours parallel spins. There are 4 couplings, out to 10.4 Å, which take in those of longer bonds. Of the couplings, 1 is too small to tell from none, and taken as none. The fit misses the energies by 1.8 meV per spin, where those energies span 110 meV per spin. So large a misfit could hide weak couplings that matter, so the results are rough.", "All of one atom's couplings add up to: Ni +103 meV. In such a sum each counts as positive where it favours this order. In the model, parallel spins lie 106 meV per spin above this order, with the structure held.", "In the model this order is stable against every small turn, so no spiral, canting or other order lies lower.", "In one direction its order has next to no stiffness, since its layers or chains are hardly coupled or since couplings cancel, and a lone layer or chain of such spins never quite orders. So the Monte Carlo's figure is only an estimate: the temperature at which the order spreads across the finite sample that was simulated, or across one of its layers. Whether and where the real crystal orders would depend on its anisotropy and on quantum fluctuations, which are left out.", "The magnons are from linear spin-wave theory without anisotropy. The long waves' speed in the slowest direction couldn't be settled.", "The remaining notes are on the crystal's structure and ground state.", "Without a U, the gap in r²SCAN of a compound with moments on an open d shell can be several times too narrow."]}, "run_times": {"this_property": ["r²SCAN single point, 12 runs (spin-polarised): from 11 s (18 atoms, 75 k-points) to 41 s (36 atoms, 40 k-points) on 16 vCPUs (AMD EPYC), summing to 4.9 min.", "r²SCAN single point, 2 runs (18 atoms, 50 k-points, spin-polarised): 31 to 39 s each on 4 vCPUs (AMD EPYC).", "UppASD, classical Heisenberg Monte Carlo temperature scan with the model's ground state and spin waves (2 spins and 16 couplings per cell, supercells of some thousands of spins): 32 s on 16 vCPUs (AMD EPYC).", "Together these used 92 vCPU-minutes."]}}